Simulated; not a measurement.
{"series": "Selective deposition: HfCl₄ [hafnium tetrachloride], after BuSH [butanethiol], on two surfaces. The first is bare Cu(111), and the second is each member in turn", "what_changes": "the second surface", "about": "These values are gathered from the members' own records, and the series may have further members that aren't given here. A pair of members is compared in the methods that have both. The methods disagree on it if two put it in opposite orders, each by more than any stated margin, and it's otherwise too close to tell if one is within that margin. Signs are counted likewise. A percentage is null where the mean size is within the margin. Agreement between methods doesn't show that they're right.", "quantities": [{"quantity": "the inhibitor's binding energy on the first clean surface less that on the second, in eV, which is negative where the first binds it more strongly", "methods_and_checks": ["Plane-wave PAW DFT, on periodic slabs. Learned potentials quenched any glass and proposed the poses and paths, and r²SCAN+rVV10 refined the lowest, so it gives the structures, bond lengths and charges. The other functionals' energies are single points on those structures, with hybrids only where the slab has a gap. A lower pose or path may exist, and only a few sorts of first reaction were searched. This method's transition states missed our check against measurements: r²SCAN+rVV10 put 18 of 19, mostly of small molecules on silicon and metals, lower against the gas than experiments do, and was off by 0.38 eV on average (76% of their mean size, or 3.7 decades in a rate at 250 °C), and rev-vdW-DF2 by 0.30 eV (59%). A second check judged r²SCAN+rVV10's mean errors by pass marks that we fixed beforehand. Its measurements are mostly of small molecules, and its desorptions mostly of weakly bound ones, near 200 K. The 55 free-energy barriers to desorption from metals were 22% off, mostly too high, which passes, but is no better than guessing one value for all (rev-vdW-DF2 was 30% off, mostly too low, and misses). Without Au and Ag r²SCAN+rVV10's error is 32%, which would miss. The 31 on bare oxides and graphite were 18% off, which passes (rev-vdW-DF2 was 29% off, and misses). The 20 prefactors of desorption were 1.5 decades off, mostly too high, which only just passes, but is no better than guessing one value for all. The 16 free-energy barriers to a first reaction on metals were 26% off, mostly too low, which misses (rev-vdW-DF2 was 26% off, mostly too low, and misses). The 14 free-energy barriers to a layer's decomposition on metals were 51% off, mostly too high, which misses, and is no better than guessing one value for all (rev-vdW-DF2 was 50% off, and misses). The worst was four times too high, in a perfect layer that left its fragments no free site, and 3 more layers gave no value. The 10 chances that a precursor reacts at a collision were 4.2 decades off, too high in 8, which misses, and is no better than guessing one value for all (rev-vdW-DF2 was 4.0 decades off, too high in 8, and misses). About half of those references are our estimates from the dose that saturates a face, whereas the calculation is for its best site. The 12 chances that H₂ or CH₄ reacts at a collision with a metal were 1.6 decades off, too high in 12, which passes (rev-vdW-DF2 was 1.0 decades off, too high in 10, and passes). The 43 full layers' densities were 27% off, which misses. On metals the outcome was right for 42 of 43 molecules that react on heating, and 18 of 27 that leave whole, which misses. Another 5 of its slowest cases hadn't ended. No rate was checked for a precursor of Mo, Ru or Hf, on a native oxide, or for any precursor on a layer. These are calculated steps on ideal slabs, and no forecast of whether or where a film grows, even where the methods agree. A rule that we built on such steps called 22 of 50 published cases of selective deposition rightly (44%), where always saying “no selectivity” gets 25."], "members": [{"member": "4H-SiC(0001), with one H on each top Si atom", "r²SCAN+rVV10": -0.78, "rev-vdW-DF2": -0.53, "optB88-vdW": -0.49}, {"member": "4H-SiC(0001), with one OH on each top Si atom", "r²SCAN+rVV10": -0.61, "rev-vdW-DF2": -0.45, "optB88-vdW": -0.36}, {"member": "AlN(0001), with NH₂ on three in four of the top Al atoms and NH₃ on the rest", "r²SCAN+rVV10": -0.6, "rev-vdW-DF2": -0.42, "optB88-vdW": -0.34}, {"member": "GaN(0001), with OH on three in four of the top Ga atoms and H₂O on the rest", "r²SCAN+rVV10": -0.49, "rev-vdW-DF2": -0.32, "optB88-vdW": -0.25}, {"member": "aminated monoclinic HfO₂(001), with 3.8 bridging NH₂ and 3.8 bridging OH per nm²", "r²SCAN+rVV10": -0.29, "rev-vdW-DF2": -0.21, "optB88-vdW": -0.12}, {"member": "amorphous HfO₂ with 6.7 F per nm²", "note": "Its binding on fluorinated HfO₂ has these doubts. The face has rearranged under the bound molecule, in that 1 of its Hf–F bonds parted. The binding includes that, and no barrier to it was searched for.", "r²SCAN+rVV10": 0.26, "rev-vdW-DF2": 0.28, "optB88-vdW": 0.4}, {"member": "amorphous HfO₂ with 6.7 OH per nm²", "r²SCAN+rVV10": -0.04, "rev-vdW-DF2": 0.04, "optB88-vdW": 0.17}, {"member": "amorphous InGaZnO₄ with 6.9 OH per nm²", "r²SCAN+rVV10": -0.14, "rev-vdW-DF2": -0.07, "optB88-vdW": 0.04}, {"member": "amorphous SiO₂ with 4.1 F per nm²", "r²SCAN+rVV10": -0.49, "rev-vdW-DF2": -0.34, "optB88-vdW": -0.14}, {"member": "amorphous SiO₂ with 4.1 OH per nm²", "r²SCAN+rVV10": -0.2, "rev-vdW-DF2": -0.01, "optB88-vdW": 0.15}, {"member": "amorphous SiO₂ with 4.1 Si–CH₃ per nm²", "r²SCAN+rVV10": -0.57, "rev-vdW-DF2": -0.34, "optB88-vdW": -0.19}, {"member": "amorphous Si₂N₂O with 1.7 NH₂, 3.4 OH and 3.4 NH per nm²", "r²SCAN+rVV10": -0.41, "rev-vdW-DF2": -0.23, "optB88-vdW": -0.14}, {"member": "amorphous Si₃N₄ with 4.3 F and 4.3 NH per nm²", "r²SCAN+rVV10": -0.44, "rev-vdW-DF2": -0.26, "optB88-vdW": -0.16}, {"member": "amorphous Ta₂O₅ with 4.7 OH per nm²", "r²SCAN+rVV10": 0.11, "rev-vdW-DF2": 0.24, "optB88-vdW": 0.41}, {"member": "amorphous TiO₂ with 4.1 OH per nm²", "r²SCAN+rVV10": -0.03, "rev-vdW-DF2": 0.08, "optB88-vdW": 0.23}, {"member": "bare amorphous HfO₂", "r²SCAN+rVV10": 0.56, "rev-vdW-DF2": 0.57, "optB88-vdW": 0.66}, {"member": "chlorinated monoclinic HfO₂(-111), with 2.3 terminal Cl and 6.9 bridging Cl per nm²", "r²SCAN+rVV10": -0.62, "rev-vdW-DF2": -0.42, "optB88-vdW": -0.35}, {"member": "dried amorphous SiO₂, with strained, exposed Si and 1.4 free OH per nm²", "r²SCAN+rVV10": 0.07, "rev-vdW-DF2": 0.23, "optB88-vdW": 0.35}, {"member": "hydroxylated hexagonal La₂O₃(0001), with 10.0 OH per nm²", "note": "Its binding on La₂O₃ has these doubts. The face has rearranged under the bound molecule, in that 1 of its La–O bonds parted. The binding includes that, and no barrier to it was searched for.", "r²SCAN+rVV10": -0.32, "rev-vdW-DF2": -0.22, "optB88-vdW": -0.14}, {"member": "hydroxylated monoclinic HfO₂(-111), with 2.3 terminal OH and 2.3 bridging OH per nm²", "r²SCAN+rVV10": 0.11, "rev-vdW-DF2": 0.16, "optB88-vdW": 0.26}, {"member": "hydroxylated monoclinic ZrO₂(-111), with 4.5 bridging OH per nm²", "note": "Its binding on ZrO₂ has these doubts. The face has rearranged under the bound molecule, in that 1 of its Zr–O bonds parted. The binding includes that, and no barrier to it was searched for.", "r²SCAN+rVV10": 0.0, "rev-vdW-DF2": 0.11, "optB88-vdW": 0.18}, {"member": "hydroxylated rutile SnO₂(110), with 4.7 terminal OH and 4.7 bridging OH per nm²", "r²SCAN+rVV10": -0.47, "rev-vdW-DF2": -0.3, "optB88-vdW": -0.2}, {"member": "hydroxylated wurtzite ZnO(0001), with 5.6 bridging OH per nm²", "note": "Its binding on ZnO has these doubts. The face has rearranged under the bound molecule, in that 4 of its Zn–O bonds parted. The binding includes that, and no barrier to it was searched for.", "r²SCAN+rVV10": -0.19, "rev-vdW-DF2": -0.26, "optB88-vdW": -0.14}, {"member": "methylated amorphous SiO₂ (a model of SiOCH), with 2.8 Si–CH₃ and 1.4 OH per nm²", "r²SCAN+rVV10": -0.39, "rev-vdW-DF2": -0.16, "optB88-vdW": -0.03}, {"member": "α-cristobalite SiO₂(101) with 4.9 Cl per nm²", "r²SCAN+rVV10": -0.73, "rev-vdW-DF2": -0.54, "optB88-vdW": -0.43}, {"member": "α-cristobalite SiO₂(101) with 4.9 NH₂ per nm²", "r²SCAN+rVV10": -0.48, "rev-vdW-DF2": -0.31, "optB88-vdW": -0.19}, {"member": "α-cristobalite SiO₂(101) with 4.9 OCH₃ per nm²", "r²SCAN+rVV10": -0.64, "rev-vdW-DF2": -0.49, "optB88-vdW": -0.38}, {"member": "α-cristobalite SiO₂(101) with 4.9 Si–H per nm²", "r²SCAN+rVV10": -0.73, "rev-vdW-DF2": -0.53, "optB88-vdW": -0.44}, {"member": "α-cristobalite SiO₂(101) with 4.9 single silanols per nm²", "r²SCAN+rVV10": -0.43, "rev-vdW-DF2": -0.25, "optB88-vdW": -0.16}, {"member": "β-Si₃N₄(0001) with 6.0 Cl and 6.0 NH per nm²", "r²SCAN+rVV10": -0.77, "rev-vdW-DF2": -0.56, "optB88-vdW": -0.5}, {"member": "β-Si₃N₄(0001) with 6.0 OH and 6.0 NH per nm²", "r²SCAN+rVV10": -0.52, "rev-vdW-DF2": -0.36, "optB88-vdW": -0.28}, {"member": "β-Si₃N₄(0001) with 6.0 Si–H and 6.0 NH per nm²", "r²SCAN+rVV10": -0.59, "rev-vdW-DF2": -0.38, "optB88-vdW": -0.32}], "agreement": {"margin": 0.05, "all methods": {"on_each_member's_sign": {"agree": 26, "disagree": 1, "too_close_to_tell": 5}, "on_each_pair's_order": {"agree": 400, "disagree": 5, "too_close_to_tell": 91}}, "rev-vdW-DF2 against r²SCAN+rVV10": {"on_each_member's_sign": {"agree": 28, "disagree": 0, "too_close_to_tell": 4}, "on_each_pair's_order": {"agree": 414, "disagree": 3, "too_close_to_tell": 79}, "mean_difference": 0.144, "mean_absolute_difference_as_percent_of_the_mean_size": 36.3, "mean_absolute_difference_in_changes_between_members_as_percent_of_their_mean_size": 21.1}, "optB88-vdW against r²SCAN+rVV10": {"on_each_member's_sign": {"agree": 26, "disagree": 1, "too_close_to_tell": 5}, "on_each_pair's_order": {"agree": 405, "disagree": 5, "too_close_to_tell": 86}, "mean_difference": 0.249, "mean_absolute_difference_as_percent_of_the_mean_size": 60.9, "mean_absolute_difference_in_changes_between_members_as_percent_of_their_mean_size": 22.0}}}]}